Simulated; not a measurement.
{"formula": "MnSO4", "space_group": "Pmn2_1", "property": "spontaneous polarisation and its reversal", "method": {"name": "r²SCAN+U (U = 1.7 eV on Mn), by the Berry phase along a path from a relaxed non-polar structure, at 0 K", "program": "The DFT code, with our own scripts for that structure, the path, the branch and the barrier", "known_error": "No measurement tests this route's polarisation, but those of 22 ferroelectric phases were typically 28% from the measured ones in our tests."}, "notes": ["The polarisation by this route is the change from the reference, a non-polar structure halfway to the reversed crystal, on the one branch that the Berry phase follows over 11 points of a path from there to the crystal, which are interpolated and not relaxed. It is the charge that this route carries, and one that moves other atoms, or turns whole molecules, can give another size or the opposite sign.", "The reference was relaxed with its symmetry held, and is given with its own axes, origin and order of sites.", "The shifts of the crystal's sites run from the reference to the crystal, and are measured from the mean of the O atoms.", "The reference is the top of the path. Another route could be easier.", "The ideal field comes from the path's steepest slope of the energy against the polarisation, with the whole crystal turning over at once. Real crystals switch at far lower fields, by moving the walls between domains, if they don't break down first.", "The search went on to far references, which take a large shear, or a shift of over 1.2 Å for some atom or 0.56 Å as a root mean square.", "Of six far references that were found, DFT was given only the one that a learned potential, PET-OMat, chose after relaxing each itself. No value here is the potential's.", "References were sought only in the cell of the crystal's magnetic order. An antipolar order that needs a larger cell wasn't tried, and could lie far lower, even below the crystal.", "The remaining notes are on the crystal's structure and ground state.", "In our tests on oxides of divalent Mn or Ni, the gap in r²SCAN with a U was mostly too narrow, by up to 1.8 eV.", "r²SCAN+U can choose the wrong magnetic order, or give one to a crystal that really has none."], "caution": "Some of these results are doubtful; see the notes after them.", "structure": {"cell": {"a": 6.218, "b": 4.739, "c": 4.711}, "sites": [["Mn", "2a", 0, 0.099, 0], ["S", "2a", 0, 0.6669, 0.4481], ["O", "2a", 0, 0.3694, 0.3668], ["O", "2a", 0, 0.6967, 0.7582], ["O", "4b", 0.1899, 0.8155, 0.3218]], "relaxed_in": "r²SCAN+U (U = 1.7 eV on Mn)", "starting_structure": "a calculated one from the Open Quantum Materials Database"}, "values": {"spontaneous_polarisation_μC_per_cm2": null, "switching_barrier_upper_bound_meV_per_atom": 502, "polar_well_depth_upper_bound_meV_per_atom": null, "ideal_switching_field_upper_bound_MV_per_cm": 98.6, "polarisation_by_this_route_μC_per_cm2": 127, "its_components_along_the_axes_μC_per_cm2": {"c": 127}, "quanta_between_branches_μC_per_cm2": {"c": 54.4}, "shifts_along_the_polarisation_Å": {"Mn": 0.86, "S": 0.62, "O1": 0.23, "O2": -0.28, "O3": 0.02}, "reference_band_gap_eV": 2.94, "reference_energy_above_the_crystal_meV_per_atom": 502, "reference_structure": {"space_group": "Pmmn", "origin_choice": 2, "cell": {"a": 3.894, "b": 6.899, "c": 4.719}, "sites": [["Mn", "2a", 0.25, 0.25, 0.1313], ["S", "2b", 0.25, 0.75, 0.3458], ["O", "2a", 0.25, 0.25, 0.6722], ["O", "2b", 0.25, 0.75, 0.6596], ["O", "4e", 0.25, 0.5691, 0.1848]]}}, "ground_state": {"method": "r²SCAN+U", "program": "dft", "energy_above_hull_meV_per_atom": 11, "magnetic_order": "antiferromagnetic"}, "notes_on_the_results": {"notes": ["The polarisation is given as this route's and not as the crystal's, since a path with a barrier of over 300 meV per atom doesn't show that a field could reverse the crystal.", "The path has a gap at every point that was calculated.", "Another reference, in space group Pmna, lies 745 meV per atom above the crystal. Its unrelaxed path's barrier is 745 meV per atom. By that route the polarisation would be 90.6 μC/cm² along −c, since other atoms end in other places, and so more or less charge is carried across the crystal.", "The reference lies so high that it says little of how firmly the crystal is polar, and no depth is given for the polar well.", "A far one, in space group P-1, lies 809 meV per atom above the crystal. It gives no polarisation, since it came out with no gap, or one under 0.15 eV, which in a magnet may be a failing of the calculation.", "The remaining notes are on the crystal's structure and ground state.", "The crystal lies 11 meV per atom above another structure of this formula, a measured one (COD 1538523) in space group Cmcm."]}, "run_times": {"this_property": ["r²SCAN+U relaxation, 8 runs (24 atoms, spin-polarised): from 5 s (48 k-points, 2 steps) to 1.8 min (168 k-points, 8 steps) on 16 vCPUs, summing to 4.4 min.", "r²SCAN+U single point, 4 runs (24 atoms, spin-polarised): from 6 s (180 k-points) to 62 s (378 k-points) on 16 vCPUs, summing to 96 s.", "r²SCAN+U single point with band energies, 4 runs (24 atoms, spin-polarised): from 7 s (180 k-points, bands at 8 k-points) to 25 s (144 k-points, bands at 33 k-points) on 16 vCPUs, summing to 56 s.", "r²SCAN+U single point with Berry-phase polarisation, 26 runs (24 atoms, spin-polarised): from 5 s (90 k-points) to 28 s (84 k-points) on 16 vCPUs, summing to 3.8 min.", "The learned potential PET-OMat, screening of polarisation-switching paths (24 atoms, 6 paths): 61 s on 4 vCPUs (AMD EPYC).", "Together these used 2.9 vCPU-hours."]}}